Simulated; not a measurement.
{"series": "Loss of OH from Al(OH)ₙ(NMe2)₃₋ₙ as a radical, in the gas", "what_changes": "the number of OH ligands, n", "about": "These values are gathered from the members' own records, and the series may have further members that aren't given here. A pair of members is compared in the methods that have both. The methods disagree on it if two put it in opposite orders, each by more than any stated margin, and it's otherwise too close to tell if one is within that margin. Signs are counted likewise. A percentage is null where the mean size is within the margin. Agreement between methods doesn't show that they're right.", "quantities": [{"quantity": "the reaction's enthalpy at 298 K, in kJ/mol", "methods_and_checks": ["Single points, in Gaussian bases, on PBE0-D3(BJ) structures, with shared vibrational and spin–orbit terms. CCSD(T) is in a triple-zeta basis, with MP2's correction to quadruple zeta. A member may never have been made. The check that follows covers only the members that are marked as within it. On 36 measured main-group bond enthalpies (nearly all to H, halogens or alkyls, and none of them to Ga or In), ωB97M-V is off by a mean of 10 kJ/mol (3.1%), and passes the marks that were set beforehand."], "members": [{"member": "Al(NMe2)2(OH)", "ωB97M-V": 548.4, "PBE0-D3(BJ)": 515.4, "r²SCAN-D4": 516.9, "ωB97M(2)": 539.1, "CCSD(T)": 539.8}, {"member": "Al(NMe2)(OH)2", "ωB97M-V": 543.7, "PBE0-D3(BJ)": 512.0, "r²SCAN-D4": 514.6, "ωB97M(2)": 535.3, "CCSD(T)": 538.0}, {"member": "Al(OH)3", "ωB97M-V": 542.5, "PBE0-D3(BJ)": 513.7, "r²SCAN-D4": 516.2, "ωB97M(2)": 536.5, "CCSD(T)": 540.9}], "agreement": {"margin": 4.0, "all methods": {"on_each_member's_sign": {"agree": 3, "disagree": 0}, "on_each_pair's_order": {"agree": 0, "disagree": 0, "too_close_to_tell": 3}}, "PBE0-D3(BJ) against ωB97M-V": {"on_each_member's_sign": {"agree": 3, "disagree": 0}, "on_each_pair's_order": {"agree": 0, "disagree": 0, "too_close_to_tell": 3}, "mean_difference": -31.2, "mean_absolute_difference_as_percent_of_the_mean_size": 5.7, "mean_absolute_difference_in_changes_between_members_as_percent_of_their_mean_size": null}, "r²SCAN-D4 against ωB97M-V": {"on_each_member's_sign": {"agree": 3, "disagree": 0}, "on_each_pair's_order": {"agree": 0, "disagree": 0, "too_close_to_tell": 3}, "mean_difference": -29.0, "mean_absolute_difference_as_percent_of_the_mean_size": 5.3, "mean_absolute_difference_in_changes_between_members_as_percent_of_their_mean_size": null}, "ωB97M(2) against ωB97M-V": {"on_each_member's_sign": {"agree": 3, "disagree": 0}, "on_each_pair's_order": {"agree": 0, "disagree": 0, "too_close_to_tell": 3}, "mean_difference": -7.9, "mean_absolute_difference_as_percent_of_the_mean_size": 1.4, "mean_absolute_difference_in_changes_between_members_as_percent_of_their_mean_size": null}, "CCSD(T) against ωB97M-V": {"on_each_member's_sign": {"agree": 3, "disagree": 0}, "on_each_pair's_order": {"agree": 0, "disagree": 0, "too_close_to_tell": 3}, "mean_difference": -5.3, "mean_absolute_difference_as_percent_of_the_mean_size": 1.0, "mean_absolute_difference_in_changes_between_members_as_percent_of_their_mean_size": null}}}, {"quantity": "the length of the bond that breaks, in Å", "methods_and_checks": ["Relaxed in PBE0-D3(BJ), in the DFT code. On 33 measured gas-phase bond lengths, PBE0-D3(BJ) is off by a mean of 0.009 Å (0.5%), and passes the marks that were set beforehand."], "members": [{"member": "Al(NMe2)2(OH)", "PBE0-D3(BJ)": 1.701}, {"member": "Al(NMe2)(OH)2", "PBE0-D3(BJ)": 1.695}, {"member": "Al(OH)3", "PBE0-D3(BJ)": 1.688}]}]}